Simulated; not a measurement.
{"formula": "BaTm2ZnO5", "space_group": "Pnma", "property": "the electronic and static permittivities, Born charges and optical vibrations at Γ", "method": {"name": "the dielectric response, starting from the crystal as relaxed in LDA", "program": "our DFT code", "run_in": "LDA", "as_run": ["Our DFT code calculated the response to a field and the vibrations at Γ by perturbation theory in LDA, for the relaxed crystal."], "by_quantity": ["birefringence: LDA, of the electrons alone, at long wavelengths; in size", "refractive index: LDA, of the electrons alone, at long wavelengths"], "in_general": "Perturbation theory gives the electronic permittivity and, except in most magnets, the Born charges. Where it can't take the ground state's functional, another stands in. Harmonic vibrations give the ions' part. Against measurements, r²SCAN's electronic permittivity was typically 5% off (HSE06's 2%), at worst 31% high or 66% low, and the top frequency 3%. Across 120 crystals, r²SCAN's static permittivity was typically 4% off below 20, and 21% above. Our DFT code gives the electrons' response and force constants. A repeat uses VASP. Our own scripts take slopes where runs give only forces or Berry phases, impose symmetry and sum rules, find the modes, and apply Gonze and Lee's formulas.", "caveats": ["Our PAW files hold the 4f electrons of Tm in the core, as those of a trivalent ion, so its 4f moments and levels are left out unless a method treats that shell by name."]}, "notes": ["Our DFT code calculated the response to a field and the vibrations at Γ by perturbation theory in LDA, for the relaxed crystal."], "values": {"electronic_permittivity": 4.58, "static_permittivity": 18.0, "refractive_index": 2.141, "birefringence": 0.02, "lowest_optical_vibration_at_Γ_in_cm⁻¹": 57, "highest_vibration_at_Γ_without_the_longitudinal_shift_in_cm⁻¹": 632, "highest_vibration_at_Γ_with_the_longitudinal_shift_in_cm⁻¹": 632}, "structure": {"cell": {"a": 11.975, "b": 5.551, "c": 6.849}, "sites": [["Ba", "4c", 0.1005, 0.25, 0.0779], ["Tm", "4c", 0.2076, 0.25, 0.6219], ["Tm", "4c", 0.4254, 0.25, 0.9021], ["Zn", "4c", 0.3489, 0.25, 0.3095], ["O", "4c", 0.3985, 0.25, 0.5792], ["O", "8d", 0.0651, 0.5004, 0.6652], ["O", "8d", 0.2242, 0.5005, 0.3621]], "relaxed_in": "LDA", "starting_structure": "a measured one from the Crystallography Open Database"}, "notes_on_the_results": {"notes": ["Electronic permittivity ε∞, with the ions held: 4.63 along a, 4.58 along b and 4.54 along c, with a mean of 4.58. Well below the gap and above the vibrations, the mean gives a refractive index of 2.141, and the birefringence is 0.020.", "Born charges in e, as means over directions, with their range over an element's sites: Ba +2.82, Tm +3.69 to +3.80, Zn +2.03, O −2.50 to −2.42.", "Static permittivity, with the ions free and the cell held: 17.2 along a, 19.4 along b and 17.5 along c, with a mean of 18.0. Of the 13.5 that the ions add to the mean, 1.86 comes from the vibration at 233 cm⁻¹ (kinetic energy 91% O), 1.84 from that at 310 cm⁻¹ (81% O and 13% Zn) and 1.74 from that at 286 cm⁻¹ (81% O and 12% Tm). The lowest vibration that adds 0.1 or more is at 78 cm⁻¹ (69% Ba and 26% Tm), and adds 0.12. The polar vibrations' mean frequency, weighted by what each adds and taken over inverse squares, is 181 cm⁻¹.", "Optical vibrations at Γ, without the longitudinal shift, run from 57 to 632 cm⁻¹, and number 105. The lowest one's kinetic energy is 54% Tm, 21% Ba and 16% O, and the highest one's 99% O. With the field that a long polar wave brings, the polar vibrations reach 630 cm⁻¹ at most, so the highest frequency is still the 632 of one that isn't polar."]}, "run_times": {"this_calculation": ["Our DFT code, LDA DFPT Γ-point phonons, permittivity and Born charges with their ground state (36 atoms, 24 k-points, 192-point k-mesh for the field's response in a reduced basis): 11 min on 16 vCPUs (AMD EPYC)."]}}